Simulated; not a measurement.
{"formula": "YScSe3", "space_group": "C2/m", "property": "point defect", "of": {"defect": "interstitial Y"}, "method": {"name": "HSE06 supercell at one k-point, with the atoms held where r²SCAN+rVV10 left them after a search in PBEsol, and corrected for its size", "program": "VASP 6.6.1, with our DFT code for the band gap and the permittivities, and pydefect 0.10.1 for the correction"}, "notes": ["Charges from +3 to +1 were calculated, in a supercell of 50 atoms whose images lie 11.0 Å apart. There, at one mean-value k-point, away from Γ, VASP relaxed seven defect structures with PBEsol, and then, with r²SCAN+rVV10, the best at each charge that the defect held. A relaxation stops, often at its first step in the second functional, once it is predicted to gain under 4 meV more in the first or 8 meV in the second, and that gain is counted. One that runs out of steps may have up to 50 meV left. The size correction (after Kumagai and Oba) uses a static permittivity of 18 to 26 by axis.", "Each charge's spin was chosen at a k-point that splits degenerate levels, and in PBEsol unless another came close there, so a higher one may be the true one. Only its likeliest places were calculated, so a lower one may have been missed. Only the nearest neighbours are listed, so longer bonds may be left out."], "caution": "Some of these results are doubtful; see the notes after them.", "structure": {"cell": {"a": 6.822, "b": 12.063, "c": 6.68, "beta": 109.79}, "sites": [["Y", "4g", 0, 0.3318, 0], ["Sc", "2a", 0, 0, 0], ["Sc", "2d", 0, 0.5, 0.5], ["Se", "4i", 0.25, 0, 0.743], ["Se", "8j", 0.244, 0.156, 0.2535]], "relaxed_in": "r²SCAN+rVV10", "starting_structure": "a calculated one from the Alexandria database"}, "values": {"host_band_gap_eV": 1.44, "stable_charges": [3, 2, 1, 0], "further_charges_may_be_stable": true, "transition_levels": [{"charges": "+3/+2", "above_valence_band_eV": null, "below_conduction_band_eV": null}, {"charges": "+2/+1", "above_valence_band_eV": null, "below_conduction_band_eV": null}, {"charges": "+1/0", "above_valence_band_eV": null, "below_conduction_band_eV": null}]}, "ground_state": {"method": "r²SCAN+rVV10", "program": "our DFT code", "energy_above_hull_meV_per_atom": 25, "magnetic_order": "none"}, "notes_on_the_results": {"notes": ["VASP then ran HSE06 on three of the defect's structures and on the perfect cell, with the atoms held. Those are the states that were stable in r²SCAN or might become so, and the hybrid hasn't tested any other charge. The valence-band top is the perfect cell's highest level, moved by r²SCAN's step from its k-point to the true top, and the gap of 1.4 eV is HSE06's by our DFT code.", "A carrier is widely spread in the hybrid. In so small a cell its exchange with itself and the size correction then make its level too deep, so that isn't settled.", "As the Fermi level rises through the gap, the defect's charge goes from +3 to +2, then +1, then 0. (+3/+2) isn't settled, and came out 1.25 eV above the valence-band top and 0.19 eV below the conduction-band bottom. (+2/+1) isn't settled, and came out 1.40 eV above the valence-band top and 0.04 eV below the conduction-band bottom. (+1/0) is shallow: no supercell had that charge, and a hydrogen-like model with a calculated band mass of 0.42 free-electron masses binds it by roughly 0.013 eV. No negative state was found to be stable in the gap.", "Counting from the valence-band top, the study from r²SCAN+rVV10's energies, in the same gap, has (+3/+2) at 1.30 eV; (+2/+1) not settled; (+1/0) not settled. Not all of that study's levels are settled.", "At a charge of +3, it has 6 Se at 2.76 to 2.85 Å. At a charge of +2, with one unpaired electron and 63% of the atoms' spin on four Sc and three Y, it has 6 Se at 2.76 to 2.86 Å. At a charge of +1, it has 6 Se at 2.76 to 2.87 Å.", "At a charge of +2 and +1 a carrier has a wide orbital, which in so small a cell gains up to 0.10 eV too much by exchange with itself, so it may be bound that much less.", "No run was made at a charge of 0, so a deeper state there isn't ruled out. No run was made at a negative charge, since the search stops where PBEsol shows no level of the defect's own for more electrons, so such a state isn't ruled out.", "The remaining notes are on the crystal's structure and ground state.", "At its size, the gap in r²SCAN+rVV10 is typically 20 to 40% too narrow, by our tests, and can be under half the real one."], "on_the_method": {"known_error": "This sort of defect wasn't checked systematically, but donors' levels deeper than 0.1 eV were 0.3 eV from measured ones on average, and anion vacancies' 0.5 eV."}}, "run_times": {"this_property": ["Our DFT code, r²SCAN single point, 2 runs (10 atoms): 8 s (36 k-points) and 21 s (180 k-points) on 4 vCPUs (AMD EPYC).", "Our DFT code, r²SCAN single point with band energies, 3 runs (10 atoms): from 12 s (80 k-points, bands at 4 k-points) to 25 s (36 k-points, bands at 68 k-points) on 4 vCPUs (AMD EPYC), summing to 50 s.", "Our DFT code, HSE06 single point (10 atoms, 4×4×4 k-mesh): 78 s on 16 vCPUs (AMD EPYC).", "Our DFT code, r²SCAN DFPT Γ-point phonons, permittivity and Born charges with their ground state (10 atoms, 4×4×4 k-mesh, further k-points of its own for the field's response): 65 s on 16 vCPUs (AMD EPYC).", "pydefect, finite-size charge corrections, 13 runs: 2 to 3 s each on 4 vCPUs, summing to 33 s.", "Its runs, timed or not, include those on the perfect crystal, and the semilocal search for the defect's structures."]}}